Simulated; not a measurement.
{"formula": "Ta4WSe10", "space_group": "Cm", "property": "electric field gradients and quadrupole couplings", "method": {"name": "r²SCAN+rVV10", "program": "dft", "known_error": "In our tests on 74 crystals, none a known magnet or with a U, 83 quadrupole couplings lay typically 10% from the measured ones, but small ones can be far off, and in four salts with nearly degenerate d orbitals Fe's Mössbauer splittings were mostly 1.6 to 3 times too large."}, "notes": ["The gradients are for atoms at rest. Vzz is the tensor's principal value of largest size. A coupling is the size of eQVzz/h, for the isotope's tabulated quadrupole moment Q (Stone, IAEA, INDC(NDS)-0833, 2021). A site's number counts its element's sites in the structure's order.", "Spin–orbit coupling is left out, which can move the gradients at and beside Ta and W. In our tests it moved some heavy elements' by next to nothing, and Bi's in Bi₂Se₃ by over half.", "We haven't compared a gradient at W with measurement, so the known error doesn't cover it.", "The gradients are those of the magnetic state, whose order, uneven filling of the orbitals or slight distortion can give a site a gradient or an asymmetry that the structure's symmetry forbids. Where it makes a site's atoms differ, the largest is given. An NQR line leaves out the hyperfine field of that order, which would split it.", "The remaining notes are on the crystal's structure and ground state.", "The magnetic orders were compared without spin–orbit coupling, which is strong on Ta, and can change which is lowest.", "r²SCAN+rVV10 can give a metal moments that are too large, or that the real one lacks, and can choose the wrong order."], "caution": "Some of these results are doubtful; see the notes after them.", "values": {"sites": {"Ta1": {"Vzz_1e21_V_per_m2": -17.8, "asymmetry": 0.25, "Vzz_axis": "at 50° to its shortest bond (to Se)", "isotope": "181Ta", "quadrupole_coupling_size_MHz": 1367, "highest_NQR_line_MHz": 291}, "Ta2": {"Vzz_1e21_V_per_m2": -16.8, "asymmetry": 0.38, "Vzz_axis": "at 47° to its shortest bond (to Se)", "isotope": "181Ta", "quadrupole_coupling_size_MHz": 1290, "highest_NQR_line_MHz": 272}, "Ta3": {"Vzz_1e21_V_per_m2": -17.8, "asymmetry": 0.17, "Vzz_axis": "at 50° to its shortest bond (to Se)", "isotope": "181Ta", "quadrupole_coupling_size_MHz": 1363, "highest_NQR_line_MHz": 291}, "Ta4": {"Vzz_1e21_V_per_m2": -20.6, "asymmetry": 0.34, "Vzz_axis": "at 51° to its shortest bond (to Se)", "isotope": "181Ta", "quadrupole_coupling_size_MHz": 1577, "highest_NQR_line_MHz": 334}, "W": {"Vzz_1e21_V_per_m2": 15.2, "asymmetry": 0.86}, "Se1": {"Vzz_1e21_V_per_m2": -10.9, "asymmetry": 0.41}, "Se2": {"Vzz_1e21_V_per_m2": -11.3, "asymmetry": 0.4}, "Se3": {"Vzz_1e21_V_per_m2": -4.87, "asymmetry": 0.22}, "Se4": {"Vzz_1e21_V_per_m2": -4.96, "asymmetry": 0.23}, "Se5": {"Vzz_1e21_V_per_m2": 8.3, "asymmetry": 0.72}, "Se6": {"Vzz_1e21_V_per_m2": 8.46, "asymmetry": 0.75}, "Se7": {"Vzz_1e21_V_per_m2": -8.12, "asymmetry": 0.17}, "Se8": {"Vzz_1e21_V_per_m2": -8.25, "asymmetry": 0.22}, "Se9": {"Vzz_1e21_V_per_m2": -6.07, "asymmetry": 0.03}, "Se10": {"Vzz_1e21_V_per_m2": -6.42, "asymmetry": 0.08}}}, "structure": {"cell": {"a": 18.923, "b": 3.423, "c": 10.227, "beta": 97.46}, "sites": [["Ta", "2a", 0, 0, 0], ["Ta", "2a", 0.1912, 0, 0.6185], ["Ta", "2a", 0.3978, 0, 0.2054], ["Ta", "2a", 0.7967, 0, 0.4088], ["W", "2a", 0.5978, 0, 0.8043], ["Se", "2a", 0.0581, 0, 0.623], ["Se", "2a", 0.1974, 0, 0.8665], ["Se", "2a", 0.2617, 0, 0.2209], ["Se", "2a", 0.3994, 0, 0.4601], ["Se", "2a", 0.4632, 0, 0.8158], ["Se", "2a", 0.6007, 0, 0.0556], ["Se", "2a", 0.6618, 0, 0.4254], ["Se", "2a", 0.7964, 0, 0.6604], ["Se", "2a", 0.8632, 0, 0.0173], ["Se", "2a", 1.0004, 0, 0.2559]], "relaxed_in": "r²SCAN+rVV10", "starting_structure": "a guess, made by putting other elements into another crystal's structure, and relaxing or resizing it with learned potentials"}, "ground_state": {"method": "r²SCAN+rVV10", "program": "dft", "energy_above_hull_meV_per_atom": 1, "magnetic_order": "ferromagnetic", "kind_of_order_is_decided_in_this_method": false}, "notes_on_the_results": {"notes": ["By Löwdin's projections, Ta1's d orbitals hold 3.90 electrons, and dxy + dx²−y² − (dxz + dyz)/2 − dz² is 0.00, with z along the axis of Vzz; Ta3's d orbitals hold 3.86 electrons, and dxy + dx²−y² − (dxz + dyz)/2 − dz² is −0.02, with z along the axis of Vzz; Ta4's d orbitals hold 3.84 electrons, and dxy + dx²−y² − (dxz + dyz)/2 − dz² is −0.05, with z along the axis of Vzz. These counts move charge from anions to cations, so they compare only between sites with like neighbours, and to about 0.03 electron. A positive imbalance makes Vzz more positive, but uneven p orbitals, which aren't counted, often outweigh it.", "At W, Se1, Se2, Se3, Se4, Se5, Se6, Se7, Se8, Se9 and Se10, a coarser mesh of k-points may change the gradient by up to a quarter, or by 0.04 × 10²¹ V/m² where it is small.", "Where the asymmetry is near 1, Vzz's sign and axis say little.", "The remaining notes are on the crystal's structure and ground state.", "The magnetic order is undecided, since the lowest states are too close to rank with confidence.", "Spin–orbit coupling takes the ground state's density of states at the Fermi level from 0.20 to 0.24 per eV per atom."]}, "run_times": {"this_property": ["r²SCAN+rVV10 single point with electric field gradients, 2 runs (15 atoms, spin-polarised): 3.8 min (320 k-points) and 6.8 min (640 k-points) on 16 vCPUs (AMD EPYC).", "r²SCAN+rVV10 single point (15 atoms, 320 k-points, spin-polarised): 4.0 min on 16 vCPUs (AMD EPYC).", "Together these used 3.9 vCPU-hours."]}}